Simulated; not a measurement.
{"formula": "C20H12MnN2O4", "space_group": "C2/c", "property": "Bader charges", "method": {"name": "r²SCAN+rVV10, with Bader's analysis of the density", "program": "our DFT code", "known_error": "In our tests on over 100 crystals, our DFT code's and VASP's mean charges of an element differed by 0.01 e in the median, and by about 0.3 e at most, in perchlorates, where our DFT code's match a calculation with all the electrons."}, "notes": ["Sites are numbered by element in the order of the structure's list, and are given only where an element's atoms differ by 0.05 e or more.", "A Bader charge is not an oxidation state: in a salt it's usually smaller, and in an alloy it also counts how the atoms share the space.", "Our own script averages the atoms' charges, and gives any maximum of the density on a bond between two like atoms of a non-metal or metalloid to those atoms.", "The remaining notes are on the crystal's structure and ground state.", "Without a U, the gap in r²SCAN+rVV10 of a compound with moments on an open d shell can be several times too narrow.", "r²SCAN+rVV10 can choose the wrong magnetic order, or give one to a crystal that really has none."], "caution": "Some of these results are doubtful; see the notes after them.", "values": {"mean_charges_e": null}, "structure": {"cell": {"a": 17.295, "b": 10.152, "c": 9.158, "beta": 96.09}, "sites": [["N", "8f", 0.057, 0.2344, 0.3645], ["H", "8f", 0.0571, 0.3132, 0.8402], ["H", "8f", 0.1335, 0.1393, 0.515], ["H", "8f", 0.1566, 0.4398, 1.0037], ["H", "8f", 0.1833, 0.1549, 0.7709], ["H", "8f", 0.2037, 0.3432, 0.6041], ["H", "8f", 0.1937, 0.2115, 0.2335], ["Mn", "4e", 0, 0.0491, 0.25], ["C", "8f", 0.0317, 0.3515, 0.3076], ["C", "8f", 0.0317, 0.4059, 0.8006], ["C", "8f", 0.0646, 0.4733, 0.3574], ["C", "8f", 0.1084, 0.0996, 1.0057], ["C", "8f", 0.1163, 0.2344, 0.4687], ["C", "8f", 0.129, 0.4691, 0.4646], ["C", "8f", 0.155, 0.3493, 0.5198], ["C", "8f", 0.182, 0.1765, 1.0025], ["C", "8f", 0.2131, 0.1978, 0.8698], ["C", "8f", 0.2195, 0.2288, 0.1323], ["O", "8f", 0.0652, 0.0876, 0.8869], ["O", "8f", 0.0959, 0.0519, 0.1283]], "relaxed_in": "r²SCAN+rVV10", "starting_structure": "a measured one from the Crystallography Open Database"}, "ground_state": {"method": "r²SCAN+rVV10", "program": "our DFT code", "energy_above_hull_meV_per_atom": 189, "magnetic_order": "antiferromagnetic"}, "notes_on_the_results": {"notes": ["A run for this analysis departs from the ground state's: the energy differs by over 25 meV per atom and a moment differs by 3.09 μB. So one of the two isn't converged, or they are in different states. For that reason its figures, which follow, don't count as the crystal's values.", "Bader charges, in e, as each element's mean: N −1.33, H +0.09, Mn +1.56, C +0.26 and O −1.27.", "Where an element's atoms differ, their charges by site are: C1 +0.52, C2 −0.03, C3 −0.01, C4 +1.72, C5 +0.56, C6 −0.03, C7 −0.03, C8 −0.04, C9 −0.05 and C10 −0.05.", "The atoms' regions have mean volumes, in Å³, of: N 13.7, H 6.2, Mn 10.7, C 10.5 and O 16.0. They leave out 3% of the cell, where the density is under 0.001 electrons per bohr³.", "The remaining notes are on the crystal's structure and ground state.", "Its volume ends 6% smaller than in the measured structure from which it began."]}, "run_times": {"this_property": ["Our DFT code, r²SCAN+rVV10 single point with Bader charges (78 atoms, 50 k-points, spin-polarised): 8.6 min on 16 vCPUs (AMD EPYC)."]}}